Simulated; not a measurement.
{"material": "amorphous MgSiO₃ on 4H-SiC", "family": "amorphous insulators on GaN and silicon carbide", "design": {"channel": "4H-SiC", "host": "Si", "guest": "Mg", "share": 0.5, "nitrogen": 0}, "what": "one cell of amorphous MgSiO₃", "formula": "Mg24O72Si24", "method": "Quenched from the melt with the learned potential PET-MAD, which also gave the vibrations, and relaxed with its cell in r²SCAN (our DFT code). The gap with vibrations is from one snapshot, so its difference from the gap at rest is noisy. A gap is at Γ. It passes over one filled level for every 20 anions, and up to as many empty ones that are spread over fewer than ten atoms. The optical permittivity is from r²SCAN in VASP.", "check_against_measurements": {"summary": "Barriers for holes were compared with 18 photoemission values from three groups, mostly of simple oxides on GaN. A change of insulator within one group's values was 0.63 eV off, against 1.03 eV for predicting no change, but among the metal oxides alone it was hardly better than predicting no change. Barriers for electrons failed the same check (1.6 eV off, no better than no change), and oxynitrides, the interface's own dipole and the other properties are unchecked.", "properties": {"barrier for holes": {"bar": "missed, with an error in a change of 0.63 eV, where 0.5 was allowed and predicting no change gives 1.03", "least_change_taken_as_resolved": "0.65 eV"}}, "failed": {"barrier for electrons": "an error in a change of 1.63 eV, against a bar of 0.50 and 1.60 for predicting no change"}}, "caveats": ["The hybrid's gaps of these glasses can miss those of real films by about 2 eV either way. Silica's is 9.9 eV against a measured 8.9 (Afanas'ev and Stesmans, 2000), and MgO's barriers on GaN are 2.3 eV for holes and 0.1 for electrons, against a measured 1.2 and 2.8 (Supardan and colleagues, 2019)."], "caution": "Some of these results are doubtful; see the notes after them.", "quench_ps": 13.8, "partly_crystallised": false, "density_g_cm3": 2.533, "optical_permittivity_zz": 2.368, "gap_ev": {"r2scan": 4.507, "hse06": 5.605, "dielectric_dependent_pbe0": 8.084, "dielectric_dependent_pbe0_with_vibrations": 7.8}, "cations": {"Mg": {"anions_around": 4.417, "median_bond_angstrom": 2.016}, "Si": {"anions_around": 4.0, "median_bond_angstrom": 1.624}}, "largest_force_left_ev_angstrom": 0.025, "structure_from_learned_potential": {"lattice_angstrom": [[11.669, 0.0, 0.0], [0.0, 11.669, 0.0], [0.0, 0.0, 11.669]], "sites_fractional": [["O", 0.662, 0.9662, 0.2573], ["Mg", 0.7127, 0.3254, 0.475], ["Si", 0.1084, 0.9429, 0.3466], ["Mg", 0.2466, 0.1193, 0.8783], ["Si", 0.4237, 0.9425, 0.9991], ["O", 0.0673, 0.5942, 0.9587], ["O", 0.1661, 0.5586, 0.6741], ["O", 0.8085, 0.9525, 0.8364], ["O", 0.205, 0.9955, 0.4344], ["Si", 0.9542, 0.0723, 0.1906], ["O", 0.0866, 0.3584, 0.2697], ["Si", 0.1061, 0.645, 0.0879], ["O", 0.6842, 0.3222, 0.3092], ["O", 0.5298, 0.1642, 0.3474], ["Si", 0.8182, 0.1154, 0.5231], ["Mg", 0.7088, 0.5232, 0.5954], ["O", 0.8768, 0.9596, 0.2139], ["Mg", 0.8982, 0.515, 0.4298], ["O", 0.4845, 0.3997, 0.3526], ["Si", 0.5049, 0.7394, 0.8341], ["O", 0.1259, 0.3279, 0.6582], ["O", 0.041, 0.5766, 0.1854], ["O", 0.582, 0.4214, 0.5498], ["O", 0.2166, 0.4323, 0.8452], ["O", 0.9034, 0.2, 0.2024], ["O", 0.6231, 0.6444, 0.3076], ["Si", 0.5514, 0.2884, 0.2925], ["O", 0.1357, 0.7684, 0.8164], ["Si", 0.6902, 0.711, 0.4017], ["O", 0.7142, 0.0747, 0.06], ["O", 0.4904, 0.8531, 0.9156], ["O", 0.5661, 0.7863, 0.7153], ["Si", 0.4599, 0.4386, 0.487], ["O", 0.5056, 0.9662, 0.5904], ["O", 0.8821, 0.4486, 0.2756], ["O", 0.439, 0.5269, 0.1262], ["O", 0.332, 0.1618, 0.7379], ["O", 0.1582, 0.9814, 0.8959], ["Mg", 0.9072, 0.7909, 0.4891], ["Si", 0.1251, 0.4386, 0.7424], ["O", 0.0748, 0.4896, 0.4681], ["O", 0.0237, 0.8625, 0.4113], ["Si", 0.7075, 0.3161, 0.9203], ["Mg", 0.2742, 0.7243, 0.7023], ["Mg", 0.7885, 0.3307, 0.1808], ["Si", 0.7839, 0.939, 0.3146], ["Mg", 0.2973, 0.7997, 0.202], ["Mg", 0.5382, 0.102, 0.496], ["Si", 0.9991, 0.44, 0.2022], ["O", 0.7787, 0.6336, 0.4789], ["O", 0.9899, 0.4502, 0.7736], ["O", 0.61, 0.7853, 0.4909], ["O", 0.6708, 0.4286, 0.84], ["Mg", 0.7557, 0.0977, 0.905], ["O", 0.2876, 0.504, 0.2873], ["O", 0.9685, 0.3909, 0.0744], ["Si", 0.1111, 0.5954, 0.5483], ["Mg", 0.0002, 0.2313, 0.0221], ["O", 0.4961, 0.2714, 0.1674], ["O", 0.7881, 0.8062, 0.3579], ["O", 0.9157, 0.2108, 0.4916], ["O", 0.1832, 0.2274, 0.4362], ["Mg", 0.146, 0.9418, 0.0653], ["Mg", 0.4621, 0.1952, 0.8529], ["O", 0.3631, 0.1286, 0.5086], ["Mg", 0.9587, 0.335, 0.6123], ["Mg", 0.7748, 0.8044, 0.9288], ["O", 0.698, 0.8462, 0.0615], ["O", 0.3727, 0.7304, 0.3301], ["O", 0.0452, 0.0656, 0.3005], ["O", 0.2459, 0.9023, 0.6954], ["Si", 0.7068, 0.5641, 0.8568], ["O", 0.5113, 0.979, 0.1067], ["Si", 0.8774, 0.9461, 0.7151], ["O", 0.2357, 0.4322, 0.0697], ["Mg", 0.0254, 0.2248, 0.3579], ["Mg", 0.934, 0.4722, 0.9316], ["O", 0.6052, 0.657, 0.8915], ["Si", 0.3536, 0.6894, 0.4585], ["Si", 0.2687, 0.1187, 0.4032], ["O", 0.388, 0.6786, 0.8066], ["O", 0.3898, 0.3219, 0.9439], ["Mg", 0.2713, 0.2546, 0.6028], ["O", 0.8127, 0.0135, 0.4275], ["Mg", 0.4504, 0.1121, 0.2028], ["Mg", 0.3491, 0.0209, 0.639], ["O", 0.242, 0.6488, 0.1182], ["Mg", 0.2061, 0.3965, 0.3873], ["O", 0.8504, 0.0657, 0.6488], ["Mg", 0.5081, 0.3884, 0.0541], ["O", 0.3136, 0.8883, 0.0618], ["O", 0.6277, 0.2118, 0.8701], ["O", 0.6789, 0.3597, 0.049], ["O", 0.0228, 0.0653, 0.0713], ["Si", 0.2546, 0.3543, 0.9543], ["O", 0.3062, 0.1131, 0.2733], ["O", 0.1668, 0.2455, 0.9578], ["Si", 0.3038, 0.5191, 0.1536], ["O", 0.3979, 0.7718, 0.5641], ["O", 0.7485, 0.6036, 0.7302], ["O", 0.0177, 0.9446, 0.727], ["O", 0.1606, 0.8875, 0.2305], ["Si", 0.6566, 0.9639, 0.1138], ["O", 0.6913, 0.1708, 0.5312], ["O", 0.8436, 0.8372, 0.6376], ["Mg", 0.4791, 0.5743, 0.2879], ["O", 0.83, 0.4186, 0.5485], ["O", 0.4378, 0.5775, 0.4692], ["Mg", 0.8852, 0.6865, 0.6988], ["O", 0.9194, 0.746, 0.8559], ["O", 0.2213, 0.6713, 0.5027], ["O", 0.8392, 0.263, 0.9163], ["Si", 0.139, 0.9099, 0.7811], ["O", 0.3954, 0.0633, 0.9384], ["Si", 0.5266, 0.8303, 0.5906], ["Si", 0.0414, 0.7247, 0.908], ["O", 0.3409, 0.3863, 0.5277], ["O", 0.0691, 0.7765, 0.0399], ["O", 0.8057, 0.5743, 0.9496], ["O", 0.996, 0.6674, 0.5723]]}, "structure_after_r2scan": {"lattice_angstrom": [[11.611, 0.216, -0.018], [0.216, 11.69, -0.153], [-0.018, -0.153, 11.644]], "sites_fractional": [["O", 0.6571, 0.961, 0.2607], ["Mg", 0.7193, 0.3235, 0.4759], ["Si", 0.1093, 0.9464, 0.3476], ["Mg", 0.2504, 0.1182, 0.876], ["Si", 0.4222, 0.9344, 0.9964], ["O", 0.0769, 0.5949, 0.9518], ["O", 0.1496, 0.5529, 0.6782], ["O", 0.8088, 0.9429, 0.8438], ["O", 0.2095, 0.9982, 0.4318], ["Si", 0.9485, 0.0779, 0.1976], ["O", 0.0855, 0.3588, 0.2632], ["Si", 0.1065, 0.6478, 0.0844], ["O", 0.6858, 0.3233, 0.3114], ["O", 0.5327, 0.1683, 0.3517], ["Si", 0.8144, 0.1122, 0.5316], ["Mg", 0.707, 0.5277, 0.5897], ["O", 0.8738, 0.9654, 0.2187], ["Mg", 0.9043, 0.5185, 0.4334], ["O", 0.4837, 0.4025, 0.3525], ["Si", 0.4992, 0.7282, 0.8258], ["O", 0.1214, 0.3248, 0.6537], ["O", 0.0379, 0.5789, 0.1759], ["O", 0.5838, 0.4234, 0.5504], ["O", 0.2174, 0.4245, 0.8409], ["O", 0.8965, 0.2056, 0.2189], ["O", 0.6228, 0.6478, 0.3057], ["Si", 0.554, 0.2886, 0.2943], ["O", 0.1461, 0.7761, 0.8156], ["Si", 0.6926, 0.7138, 0.399], ["O", 0.6997, 0.0678, 0.0655], ["O", 0.4886, 0.8378, 0.9162], ["O", 0.5646, 0.7789, 0.7119], ["Si", 0.4601, 0.4415, 0.4883], ["O", 0.51, 0.9712, 0.5991], ["O", 0.8821, 0.4588, 0.2751], ["O", 0.4386, 0.5231, 0.1275], ["O", 0.3338, 0.1646, 0.7372], ["O", 0.1519, 0.9914, 0.8976], ["Mg", 0.9111, 0.8002, 0.4874], ["Si", 0.1195, 0.4332, 0.7433], ["O", 0.0831, 0.494, 0.4598], ["O", 0.0306, 0.867, 0.4157], ["Si", 0.7181, 0.3093, 0.922], ["Mg", 0.2747, 0.7416, 0.689], ["Mg", 0.7887, 0.3389, 0.184], ["Si", 0.782, 0.9379, 0.317], ["Mg", 0.2985, 0.8034, 0.1988], ["Mg", 0.5393, 0.1041, 0.4997], ["Si", 0.9976, 0.444, 0.1983], ["O", 0.7767, 0.6348, 0.4794], ["O", 0.985, 0.4387, 0.7829], ["O", 0.612, 0.7944, 0.4868], ["O", 0.7111, 0.4225, 0.8397], ["Mg", 0.7536, 0.0882, 0.9152], ["O", 0.2847, 0.505, 0.2868], ["O", 0.9609, 0.3931, 0.0708], ["Si", 0.1121, 0.5942, 0.5497], ["Mg", 0.0004, 0.2301, 0.0135], ["O", 0.5015, 0.2682, 0.1679], ["O", 0.7923, 0.8037, 0.3544], ["O", 0.9115, 0.2042, 0.5011], ["O", 0.1839, 0.2304, 0.4304], ["Mg", 0.142, 0.9463, 0.0651], ["Mg", 0.4655, 0.1891, 0.8523], ["O", 0.364, 0.1294, 0.5065], ["Mg", 0.9495, 0.3283, 0.6266], ["Mg", 0.7917, 0.7874, 0.9388], ["O", 0.7038, 0.837, 0.0649], ["O", 0.3651, 0.7291, 0.3305], ["O", 0.0419, 0.0687, 0.3059], ["O", 0.2427, 0.9152, 0.6954], ["Si", 0.7096, 0.563, 0.8534], ["O", 0.5071, 0.9662, 0.108], ["Si", 0.8718, 0.9435, 0.7199], ["O", 0.2335, 0.436, 0.0671], ["Mg", 0.0207, 0.2315, 0.3604], ["Mg", 0.933, 0.4894, 0.9363], ["O", 0.5869, 0.6301, 0.8799], ["Si", 0.3524, 0.6934, 0.4601], ["Si", 0.2708, 0.1189, 0.3993], ["O", 0.3808, 0.6775, 0.7903], ["O", 0.3902, 0.3163, 0.9459], ["Mg", 0.2737, 0.2592, 0.6011], ["O", 0.8074, 0.0074, 0.4361], ["Mg", 0.4593, 0.1099, 0.204], ["Mg", 0.3479, 0.0244, 0.6358], ["O", 0.2415, 0.651, 0.1197], ["Mg", 0.2077, 0.3953, 0.3801], ["O", 0.8407, 0.065, 0.6593], ["Mg", 0.5092, 0.3819, 0.0538], ["O", 0.309, 0.8879, 0.0562], ["O", 0.6304, 0.214, 0.8712], ["O", 0.6825, 0.362, 0.0478], ["O", 0.0154, 0.0697, 0.0768], ["Si", 0.2541, 0.3525, 0.9535], ["O", 0.3121, 0.1075, 0.2701], ["O", 0.1683, 0.2454, 0.9586], ["Si", 0.3028, 0.5197, 0.1539], ["O", 0.3979, 0.7851, 0.5582], ["O", 0.7494, 0.6033, 0.7283], ["O", 0.013, 0.9432, 0.7271], ["O", 0.1575, 0.8897, 0.2282], ["Si", 0.6529, 0.954, 0.1161], ["O", 0.6882, 0.1748, 0.5373], ["O", 0.8385, 0.8395, 0.6351], ["Mg", 0.4813, 0.5748, 0.288], ["O", 0.8345, 0.4211, 0.5467], ["O", 0.4388, 0.5811, 0.472], ["Mg", 0.8797, 0.6876, 0.6888], ["O", 0.9304, 0.7401, 0.8427], ["O", 0.2254, 0.673, 0.5205], ["O", 0.8434, 0.2386, 0.925], ["Si", 0.1364, 0.9169, 0.7828], ["O", 0.4002, 0.0544, 0.9325], ["Si", 0.5287, 0.8344, 0.5908], ["Si", 0.052, 0.7245, 0.8994], ["O", 0.3429, 0.3893, 0.5284], ["O", 0.0667, 0.7783, 0.0348], ["O", 0.8017, 0.6009, 0.9491], ["O", 0.9937, 0.6693, 0.5641]]}, "notes_on_the_results": {"known_limit": "Against 12 measured cases on GaN and SiC, ten of this method's conduction edges were within about 0.8 eV, as often high as low. MgO's was about 3 eV too low, and that of an oxide of Al and Ti 1.5 eV too high. So a change in the barrier for electrons between insulators was no better than predicting none. "}, "run_times": ["r²SCAN and HSE06 on the channel's crystal in our DFT code (8 atoms): 8 s on 16 vCPUs (Intel Xeon).", "melt, quench and vibrations of the glass with PET-MAD, 6 runs (120 atoms): 3,242 to 4,259 s each on 4 vCPUs (AMD EPYC).", "r²SCAN relaxation of the glass in our DFT code, 6 runs (120 atoms): 161 to 710 s each on 16 vCPUs (Intel Xeon).", "levels of the glass in our DFT code, once with HSE06 and twice with dielectric-dependent PBE0, 6 runs (120 atoms): 285 to 844 s each on 16 vCPUs (AMD EPYC, Intel Xeon).", "melt and quench of the insulator on the channel with PET-MAD, 10 runs (295 atoms): 718 to 3,267 s each on 16 vCPUs (AMD EPYC, Intel Xeon).", "r²SCAN relaxation of the stack in our DFT code, 10 runs (391 atoms): 131 to 776 s each on 16 vCPUs (AMD EPYC, Intel Xeon)."]}